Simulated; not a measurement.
{"formula": "Zn4BeS5", "space_group": "I-4m2", "property": "point defect", "of": {"defect": "Be on Zn's site", "site": ["Zn", "4e", 0, 0, 0.1981]}, "method": {"name": "HSE06 supercell at one k-point, with the atoms held where r²SCAN left them after a search in PBEsol, and corrected for its size", "program": "VASP 6.6.1, with our DFT code for the band gap and the permittivities, and pydefect 0.10.1 for the correction", "known_error": "This sort of defect wasn't checked systematically, but donors' levels deeper than 0.1 eV were 0.3 eV from measured ones on average, and anion vacancies' 0.5 eV."}, "notes": ["VASP then ran HSE06 on one of the defect's structures and on the perfect cell, with the atoms held. Those are the states that were stable in r²SCAN or might become so, and the hybrid hasn't tested any other charge. The valence-band top is the perfect cell's highest level, moved by r²SCAN's step from its k-point to the true top, and the gap of 3.8 eV is HSE06's by our DFT code.", "An electron that might trap itself beside it wasn't sought. Only the nearest neighbours are listed, so longer bonds may be left out.", "The remaining notes are on the crystal's structure and ground state.", "The gap in r²SCAN is typically 20 to 30% too narrow, by our tests."], "caution": "Some of these results are doubtful; see the notes after them.", "values": {"host_band_gap_eV": 3.75, "stable_charges": [0], "transition_levels": []}, "structure": {"cell": {"a": 3.726, "c": 26.625}, "sites": [["Zn", "4e", 0, 0, 0.1981], ["Zn", "4e", 0, 0, 0.4057], ["Be", "2a", 0, 0, 0], ["S", "2c", 0, 0.5, 0.25], ["S", "4f", 0, 0.5, 0.042], ["S", "4f", 0, 0.5, 0.6462]], "relaxed_in": "r²SCAN", "starting_structure": "a calculated one, made by putting other elements into a structure from the Materials Project or the Crystallography Open Database and relaxing it with the learned potential PET-OMat"}, "ground_state": {"method": "r²SCAN", "program": "our DFT code", "energy_above_hull_meV_per_atom": 22, "magnetic_order": "none"}, "notes_on_the_results": {"notes": ["Charges from +2 to −2 were calculated, in a supercell of 90 atoms whose images lie 11.2 Å apart. There, at one mean-value k-point, away from Γ, VASP relaxed 14 defect structures with PBEsol, and then, with r²SCAN, the best at each charge that the defect held. A relaxation stops, often at its first step in the second functional, once it is predicted to gain under 4 meV more in the first or 8 meV in the second, and that gain is counted. One that runs out of steps may have up to 50 meV left. The size correction (after Kumagai and Oba) uses a static permittivity of 8.2 to 8.5 by axis. Of two sites it is on the one that is lowest at a charge of 0, by 0.03 eV in PBEsol. Its other charges were started only there, and on another site its levels may differ.", "The defect is neutral at every Fermi level, with no level found in the gap. No positive state was found to be stable in the gap. No negative state was found to be stable in the gap.", "Counting from the valence-band top, the study from r²SCAN's energies, in the same gap, has no level in the gap.", "At a charge of 0, it has 4 S at 2.15 Å, where Zn had 4 S at 2.32 Å.", "HSE06 often makes so wide a gap too narrow, by a few tenths of an eV or, in the widest, by over 2 eV, so levels may lie further from one edge or both than is given, and one just inside the true gap may be missed."]}, "run_times": {"this_property": ["Our DFT code, r²SCAN single point (10 atoms, 49 k-points): 4 s on 4 vCPUs (Intel Xeon 6975P-C).", "Our DFT code, HSE06 single point with band energies (10 atoms, 25 k-points, bands at 3 k-points): 27 s on 16 vCPUs (AMD EPYC).", "Our DFT code, r²SCAN single point with band energies (10 atoms, 144 k-points, bands at 4 k-points): 11 s on 4 vCPUs (AMD EPYC).", "Our DFT code, r²SCAN DFPT Γ-point phonons, permittivity and Born charges with their ground state (10 atoms, 49 k-points, further k-points of its own for the field's response): 24 s on 16 vCPUs (AMD EPYC).", "pydefect, finite-size charge corrections, 13 runs: 2 to 3 s each on 4 vCPUs, summing to 32 s.", "Its runs, timed or not, include those on the perfect crystal, and the semilocal search for the defect's structures."]}}